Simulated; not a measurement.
{"formula": "RhAsSe", "space_group": "P2_13", "property": "effective masses", "method": {"name": "r²SCAN without spin–orbit coupling or phonons, as the bare bands' conductivity masses, averaged over each edge's carriers at 300 K", "program": "The DFT code and BoltzTraP2 26.3.1", "known_error": "We have no test on the edges of a gap that may lie between d levels, whose masses depend strongly on the functional."}, "notes": ["The distance to the next band is the least at one k-point, among the states within 0.1 eV of the edge.", "Coordinates of k are in the reciprocal axes of the conventional cell."], "values": {"electron_mass_mₑ": 0.67, "electron_density_of_states_mass_mₑ": 2.3, "effective_density_of_conduction_states_at_300_K_per_cm3": 8.8e+19, "conduction_bottom_at": "near k = (0.45, 0.45, 0.45)", "distance_to_the_next_conduction_band_eV": 0.0, "hole_mass_mₑ": 0.41, "hole_density_of_states_mass_mₑ": 2.2, "effective_density_of_valence_states_at_300_K_per_cm3": 8.1e+19, "valence_top_at": "near k = (0.4, 0, 0.37)", "distance_to_the_next_valence_band_eV": 0.13}, "structure": {"cell": {"a": 5.969}, "sites": [["Rh", "4a", 0.005, 0.005, 0.005], ["As", "4a", 0.6182, 0.6182, 0.6182], ["Se", "4a", 0.3828, 0.3828, 0.3828]], "relaxed_in": "r²SCAN", "starting_structure": "a calculated one from the Materials Project"}, "ground_state": {"method": "r²SCAN", "program": "dft", "energy_above_hull_meV_per_atom": 10, "magnetic_order": "none"}, "notes_on_the_results": {"notes": ["The remaining notes are on the crystal's structure and ground state.", "The crystal lies 10 meV per atom above another structure of this formula, one from Alexandria in space group Pca2_1.", "At its size, the gap in r²SCAN is typically 20 to 40% too narrow, by our tests, and can be under half the real one."]}, "run_times": {"this_property": ["r²SCAN single point with band energies, 2 runs (12 atoms, 54 k-points): 10 s (bands at 1 k-point) and 14 s (bands at 22 k-points) on 4 vCPUs (AMD EPYC).", "r²SCAN single point with band energies, 5 runs (12 atoms, 54 k-points): from 16 s (bands at 139 k-points) to 33 s (bands at 320 k-points) on 16 vCPUs (AMD EPYC), summing to 2.3 min.", "BoltzTraP2, band interpolation and Boltzmann transport (12 atoms, 8 bands, 617 irreducible k-points): 18 s on 4 vCPUs (AMD EPYC).", "Together these used 39 vCPU-minutes."]}}